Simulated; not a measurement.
{"formula": "HgInBr", "space_group": "P4/nmm", "property": "electric field gradients and quadrupole couplings", "method": {"name": "r²SCAN+rVV10", "program": "dft", "known_error": "These runs use's own PAW data, which differ from the ground state's."}, "notes": ["The gradients are for atoms at rest. Vzz is the tensor's principal value of largest size. A coupling is the size of eQVzz/h, for the isotope's tabulated quadrupole moment Q (Stone, IAEA, INDC(NDS)-0833, 2021).", "Spin–orbit coupling is left out, which can move the gradients at and beside Hg and In. In our tests it moved some heavy elements' by next to nothing, and Bi's in Bi₂Se₃ by over half.", "We haven't compared a gradient at Hg with measurement, so the known error doesn't cover it."], "caution": "Some of these results are doubtful; see the notes after them.", "values": {"sites": {"Hg": {"Vzz_1e21_V_per_m2": 11.2, "asymmetry": 0.0, "Vzz_axis": "along c (towards a neighbouring In)", "isotope": "201Hg", "quadrupole_coupling_size_MHz": 105, "highest_NQR_line_MHz": 52.4}, "In": {"Vzz_1e21_V_per_m2": -4.41, "asymmetry": 0.0, "isotope": "115In", "quadrupole_coupling_size_MHz": 82.3, "highest_NQR_line_MHz": 13.7}, "Br": {"Vzz_1e21_V_per_m2": -2.14, "asymmetry": 0.0, "isotope": "79Br", "quadrupole_coupling_size_MHz": 16.0, "highest_NQR_line_MHz": 7.99}}}, "structure": {"origin_choice": 2, "cell": {"a": 4.286, "c": 9.975}, "sites": [["Hg", "2c", 0.25, 0.25, -0.013], ["In", "2c", 0.25, 0.25, 0.3034], ["Br", "2c", 0.25, 0.25, 0.6113]], "relaxed_in": "r²SCAN+rVV10", "starting_structure": "a calculated one from the Alexandria database"}, "ground_state": {"method": "r²SCAN+rVV10", "program": "dft", "energy_above_hull_meV_per_atom": 67, "magnetic_order": "none"}, "notes_on_the_results": {"notes": ["At In and Br, a coarser mesh of k-points may change the gradient by up to a quarter, or by 0.04 × 10²¹ V/m² where it is small.", "The remaining notes are on the crystal's structure and ground state.", "The crystal's relaxation moved far from the starting structure."]}, "run_times": {"this_property": ["r²SCAN+rVV10 single point with electric field gradients (6 atoms, 2,250 k-points): 55 s on 4 vCPUs (Intel Xeon).", "r²SCAN+rVV10 single point with electric field gradients on a coarser k-mesh as a check (6 atoms, 1,024 k-points): 17 s on 4 vCPUs (Intel Xeon).", "Together these used 4.8 vCPU-minutes."]}}